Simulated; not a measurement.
{"formula": "C8H20Br4N2Pb", "space_group": "P2_1/c", "property": "effective masses", "method": {"name": "r²SCAN+rVV10 without spin–orbit coupling or phonons, as the bare bands' conductivity masses, averaged over each edge's carriers at 300 K", "program": "The DFT code and BoltzTraP2 26.3.1", "known_error": "Without spin–orbit coupling, masses in compounds of Tl, Pb, Bi, Po or At can be far off, and in our tests on two lead chalcogenides were about four times the measured ones or more."}, "notes": ["The layers lie in the bc plane.", "A carrier's mass is the harmonic mean over directions.", "The distance to the next band is the least at one k-point, among the states within 0.1 eV of the edge.", "Spin–orbit coupling on its heavy atoms can change the masses markedly.", "Values are capped at 50 mₑ. A heavier mass is only rough, and the interpolation's noise can make it far too light.", "Coordinates of k are in the reciprocal axes of the conventional cell.", "The remaining notes are on the crystal's structure and ground state.", "Without spin–orbit coupling, the gap in r²SCAN+rVV10 of a halide of Tl or Pb is typically about 10% too narrow.", "With spin–orbit coupling a gap in r²SCAN+rVV10 is usually too narrow, so it needn't be nearer the real one than the gap without."], "structure": {"cell": {"a": 13.141, "b": 7.849, "c": 8.458, "beta": 109.22}, "sites": [["N", "4e", 0.1955, 0.0199, 0.5238], ["H", "4e", 0.128, -0.0258, 0.5456], ["H", "4e", 0.1832, 0.48, 0.8968], ["H", "4e", 0.2063, 0.1459, 0.5632], ["H", "4e", 0.2696, 0.7178, 0.0856], ["H", "4e", 0.3222, 0.6376, 0.3872], ["H", "4e", 0.333, 0.0788, 0.8342], ["H", "4e", 0.399, 0.1004, 0.5615], ["H", "4e", 0.4203, 0.6058, -0.0079], ["H", "4e", 0.4812, 0.709, 0.2914], ["H", "4e", 0.4788, 0.5048, 0.6558], ["Pb", "2a", 0, 0, 0], ["C", "4e", 0.2914, 0.5844, 0.1137], ["C", "4e", 0.3445, 0.5529, 0.302], ["C", "4e", 0.3975, 0.536, 0.0866], ["C", "4e", 0.4544, 0.5766, 0.2742], ["Br", "4e", 0.0476, 0.6902, 0.2222], ["Br", "4e", 0.2358, 0.0766, 0.155]], "relaxed_in": "r²SCAN+rVV10", "starting_structure": "a measured one from the Crystallography Open Database"}, "values": {"electron_mass_mₑ": 0.51, "electron_masses_by_direction_mₑ": {"along b": 0.33, "along c": 0.35, "normal to the bc plane": "over 50"}, "electron_mass_within_layers_mₑ": 0.34, "electron_density_of_states_mass_mₑ": 1.0, "effective_density_of_conduction_states_at_300_K_per_cm3": 2.7e+19, "conduction_bottom_at": "Γ", "distance_to_the_next_conduction_band_eV": 0.26, "hole_mass_mₑ": 0.67, "hole_masses_by_direction_mₑ": {"along c": 0.44, "along b": 0.45, "normal to the bc plane": "over 50"}, "hole_mass_within_layers_mₑ": 0.45, "hole_density_of_states_mass_mₑ": 1.1, "effective_density_of_valence_states_at_300_K_per_cm3": 2.9e+19, "valence_top_at": "zone-boundary point k = (0.5, 0, 0)", "distance_to_the_next_valence_band_eV": 0.66}, "ground_state": {"method": "r²SCAN+rVV10", "program": "dft", "energy_above_hull_meV_per_atom": 111, "magnetic_order": "none"}, "notes_on_the_results": {"notes": ["The conduction band comes within 0.02 eV of its bottom at the zone-boundary point k = (0.5, 0, 0) too.", "Electrons, whose edge lies at Γ: 0.33 mₑ along b, 0.35 along c and 4000 normal to the bc plane, with a harmonic mean of 0.51. Within the layers the mass runs from 0.33 mₑ along b to 0.35 along c, with a harmonic mean of 0.34. Their band comes within 0.02 eV of that edge at the zone-boundary point k = (0.5, 0, 0), where the gap counts as direct. Their density-of-states mass, with all bands and valleys, is 1.05 mₑ. At the edge's own wavevector, the next band lies 0.28 eV higher. Among the states within 0.1 eV of the edge, that vertical distance falls to about 0.26 eV.", "Holes, whose edge lies at the zone-boundary point k = (0.5, 0, 0): 0.44 mₑ along c, 0.45 along b and 64 normal to the bc plane, with a harmonic mean of 0.67. Within the layers the mass runs from 0.44 mₑ along c to 0.45 along b, with a harmonic mean of 0.45. Their density-of-states mass, with all bands and valleys, is 1.11 mₑ. At the edge's own wavevector, the next band lies 0.78 eV lower. Among the states within 0.1 eV of the edge, that vertical distance falls to about 0.66 eV."]}, "run_times": {"this_property": ["r²SCAN+rVV10 single point with band energies, 7 runs (70 atoms, 12 k-points): from 13 s (bands at 1 k-point) to 99 s (bands at 264 k-points) on 16 vCPUs, summing to 6.4 min.", "BoltzTraP2, band interpolation and Boltzmann transport (70 atoms, 4 bands, 685 irreducible k-points): 16 s on 4 vCPUs (AMD EPYC).", "Together these used 1.7 vCPU-hours."]}}